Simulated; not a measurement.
{"formula": "RbNa2PuF6", "space_group": "R3", "property": "relaxed structure and formation energy", "method": {"name": "r²SCAN", "program": "dft", "known_error": "On compounds of Pa to Cm in our tests, with or without rVV10, it missed over 50 measured formation enthalpies by 0.07 to 0.08 eV per atom and 147 volumes by 2.2% on average."}, "notes": ["A learned potential took the relaxation's first steps, and DFT finished it. No distortion of lower symmetry was looked for, except any that an order of spins or orbitals brings, so the crystal may be unstable against one.", "The values with spin–orbit coupling rest on a further run, with no atom moved and the spins started along c. All the others leave it out. With Pa to Cm we haven't tested the coupling's effect on the formation energy against measurement, and it can differ much between functionals and between programs.", "The hull is built from a list of measured and predicted phases of these elements, in the same method. Most of those were relaxed by a learned potential and then loosely by DFT, which in a few left the potential's cell as it was.", "In our tests the cohesive energies of Th to Cm missed by up to 1 eV per atom.", "The density takes Pu's mass number as 244.", "A label such as Na1 counts that element's sites, in the structure's order.", "The formation energy is relative to bcc Rb, bcc Na, distorted δ-Pu (not its usual form, antiferromagnetic in r²SCAN, unlike the real metal) and F₂ molecules.", "Our list of phases has no other structure of this formula, so none was compared.", "A partly filled 5f shell has several states in r²SCAN, and a calculation can end in one that is up to 0.1 eV per atom above the lowest, with another gap and another ranking of the magnetic orders.", "The moments on plutonium are the spins alone, without the orbital moment, which opposes the spin and is usually as large or larger. The real moments on plutonium, and their order, may be quite different, or they may vanish. With five 5f electrons plutonium's real moment is about 1 μB at most, and with six it is zero, so a larger spin here doesn't mean a larger real moment.", "Plutonium has no stable isotope, so this crystal is radioactive.", "With spin–orbit coupling a gap in r²SCAN is usually too narrow, so it needn't be nearer the real one than the gap without.", "r²SCAN can choose the wrong magnetic order, or give one to a crystal that really has none."], "caution": "Some of these results are doubtful; see the notes after them.", "structure": {"cell": {"a": 6.075, "c": 15.585}, "sites": [["Rb", "3a", 0, 0, 0], ["Na", "3a", 0, 0, 0.2263], ["Na", "3a", 0, 0, 0.7368], ["Pu", "3a", 0, 0, 0.5241], ["F", "9b", 0.0254, 0.3381, 0.8069], ["F", "9b", 0.1204, 0.7542, 0.2946]], "relaxed_in": "r²SCAN", "before_relaxation": {"source": "a calculated one from the Alexandria database", "space_group": "R3", "cell": {"a": 6.176, "c": 16.164}, "sites": [["Rb", "3a", 0, 0, 0], ["Na", "3a", 0, 0, 0.2204], ["Na", "3a", 0, 0, 0.7314], ["Pu", "3a", 0, 0, 0.5213], ["F", "9b", 0.0141, 0.3391, 0.7991], ["F", "9b", 0.1116, 0.7439, 0.286]]}}, "values": {"formation_energy_eV_per_atom": -3.383, "energy_above_hull_meV_per_atom": 67, "cohesive_energy_eV_per_atom": 4.52, "band_gap_eV": 1.25, "gap_is_direct": true, "least_direct_gap_eV": 1.25, "density_g_per_cm3": 4.89, "volume_Å3_per_atom": 16.61, "magnetic_order": "ferromagnetic", "kind_of_order_is_decided_in_this_method": false, "net_moment_μB_per_formula_unit": 5.0, "formation_energy_with_spin_orbit_eV_per_atom": -3.372, "band_gap_with_spin_orbit_eV": 1.07, "dimensions_of_bonding": 3, "is_polar": true, "nearest_neighbours_Å": {"Na–F": 2.23, "Pu–F": 2.29, "Rb–F": 2.73}, "neighbours": {"Rb": "12 F (6 at 2.73 to 2.92 and 6 at 3.48 to 3.60 Å) and 1 Na at 3.53 Å", "Na1": "6 F (3 at 2.23 and 3 at 2.36 Å) [NaF₆ octahedron, angles 76 to 99°]", "Na2": "6 F (3 at 2.26 and 3 at 2.35 Å) [NaF₆ octahedron, angles 74 to 100°]", "Pu": "6 F (3 at 2.29 and 3 at 2.30 Å)", "F1": "2 Na at 2.26 and 2.36 Å, 1 Pu at 2.30 Å and 2 Rb at 2.92 and 3.60 Å", "F2": "2 Na at 2.23 and 2.35 Å, 1 Pu at 2.29 Å and 1 Rb at 2.73 Å"}, "shortest_distances_of_other_pairs_Å": {"Na–Pu": 3.32}, "lowest_mixture_of_other_formulas": [{"formula": "RbPuF4", "space_group": "Pnma", "share_of_atoms": 0.6, "formation_energy_eV_per_atom": -3.783, "structure_is_by_analogy": true}, {"formula": "NaF", "space_group": "Fm-3m", "share_of_atoms": 0.4, "formation_energy_eV_per_atom": -2.951, "structure_is_from": "the Materials Project"}], "energy_above_that_mixture_meV_per_atom": 67}, "notes_on_the_results": {"notes": ["Through its 6 F, Na1 shares edges with 3 Pu, and corners with 6 Na (Na–F–Na 135 to 154°). Through its 6 F, Na2 shares a face with 1 Pu, and corners with 6 Na (Na–F–Na 135 to 154°) and 3 Pu. Through its 6 F, Pu shares a face with 1 Na, edges with 3 Na, and corners with 3 Na. That count leaves out Rb.", "The magnetic order is undecided, since the lowest states are too close to rank with confidence.", "A distortion to a lower symmetry strains the crystal by up to 0.6% and shifts atoms by up to 0.06 Å, which is averaged out in the structure that is given. Before that averaging, Pu has 6 F at 2.28 to 2.33 Å.", "The band gap is direct, at the zone-boundary point k = (0, 0.5, 1). Both edges of the gap belong to the majority spin. The valence bands are as high at the zone-boundary point k = (0.5, 0, 0.5), to within 0.01 eV. r²SCAN puts the filled 5f levels of plutonium too high and the empty ones too low, so the real gap may be much wider than r²SCAN's, as it was by 1.5 to 2 eV in our tests of three dioxides. Here k is in the reciprocal axes of the conventional cell."]}, "run_times": {"relaxation_and_ground_state": ["The learned potential PET-OMat, first guess at the structure, which DFT may not use (10 atoms): 7 s on 4 vCPUs (AMD EPYC).", "r²SCAN single point, 4 runs (10 atoms, spin-polarised): from 44 s (128 k-points, light settings) to 2.4 min (6×6×6 k-mesh) on 4 vCPUs (Intel Xeon), summing to 5.3 min.", "r²SCAN single point, 8 runs (spin-polarised): from 23 s (10 atoms, 256 k-points, light settings) to 29 min (40 atoms, 128 k-points) on 16 vCPUs (Intel Xeon), summing to 51 min.", "r²SCAN single point (40 atoms, 64 k-points, spin-polarised, light settings): 16 min on 32 vCPUs (Intel Xeon).", "r²SCAN relaxation, 4 runs (spin-polarised): from 45 s (10 atoms, 5×5×5 k-mesh, 8 steps) to 8.7 min (20 atoms, 256 k-points, 2 steps) on 16 vCPUs, summing to 17 min.", "r²SCAN single point with band energies, 2 runs (10 atoms, 6×6×6 k-mesh, spin-polarised): 42 s (bands at 92 k-points) and 85 s (bands at 228 k-points) on 16 vCPUs.", "r²SCAN single point with band energies (10 atoms, 48 k-points, bands at 19 k-points, spin-polarised): 1.8 min on 4 vCPUs (Intel Xeon).", "r²SCAN+SOC single point with band energies, 2 runs (10 atoms, 48 k-points): 65 s (bands at 19 k-points) and 10 min (with a search for the band edges over many further k-points) on 16 vCPUs.", "Together these used 30 vCPU-hours."]}}